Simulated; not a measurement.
{"formula": "YThOsGa", "space_group": "Amm2", "property": "optical response and colour of a metal", "method": {"name": "r²SCAN", "program": "dft", "known_error": "In our tests on 21 metals, its reflectance near 633 nm missed the measured one by 4 percentage points in the median, but by 19 to 28 in copper, TiN and AuAl₂, and in an earlier test by 38 in VN."}, "notes": ["The spectrum is that of independent particles, without local fields or spin–orbit coupling. The free electrons' damping isn't calculated, but taken as 0.1 eV. The transitions between bands are smeared by 0.1 eV, and their lifetimes, which would smooth peaks and dips, are left out.", "A reflectance is a flat surface's at normal incidence, and the colour is that of its mirror reflection in daylight. They and ε are means over polarisations. The film is free-standing and has that mean ε, and the sunlight is AM1.5G. The sphere is far smaller than the wavelength, and a value for a range is a mean over photon energy.", "The lowest plasmon is taken as the first energy at which ε₁ rises through zero with an ε₂ under 2, or under 5 if that zero is sharp. The strongest peak of energy loss can lie far higher. Over 8 eV ε₁ often grazes zero, so the plasmon can be many eV wide, and another zero could have counted. Its energy hasn't been tested against measurement."], "values": {"unscreened_plasma_energy_of_free_electrons_eV": 3.69, "least_unscreened_plasma_energy_over_polarisations_eV": 2.78, "polarisation_of_plasmon_and_onset": "along b", "lowest_plasmon_eV": 14.41, "interband_onset_eV": null, "reflectance_percent": {"450 nm": 53, "550 nm": 56, "633 nm": 55, "650 nm": 56}, "permittivity_at_633_nm": {"ε1": -0.58, "ε2": 21}, "interband_ε2": {"0.5 eV": 56, "0.75 eV": 48, "1 eV": 36, "1.25 eV": 37, "1.5 eV": 36, "2 eV": 22, "3 eV": 16, "5 eV": 8.7}, "plasmonic_quality_−ε1/ε2_at_633_nm": 0.03, "colour_CIELAB": {"L*": 79, "a*": -1, "b*": 2, "C*": 2}, "sunlight_absorbed_by_an_opaque_piece_percent": 40, "daylight_through_a_10_nm_film_percent": 21, "width_of_hyperbolic_range_eV": 0.0, "absorption_of_a_small_sphere_in_water_um2_per_um3": {"400 to 700 nm": 13, "700 to 1350 nm": 4.2}, "mean_interband_ε2_from_800_to_2500_nm": 41}, "structure": {"cell": {"a": 3.945, "b": 4.146, "c": 11.436}, "sites": [["Y", "2a", 0, 0, 0], ["Th", "2b", 0.5, 0, 0.2741], ["Os", "2a", 0, 0, 0.7288], ["Ga", "2b", 0.5, 0, 0.5721]], "relaxed_in": "r²SCAN", "starting_structure": "a calculated one from the Alexandria database"}, "ground_state": {"method": "r²SCAN", "program": "dft", "energy_above_hull_meV_per_atom": 2, "magnetic_order": "none"}, "notes_on_the_results": {"notes": ["The free electrons' plasma energy is 3.69 eV (3.8 along a, 4.3 along b and 2.8 along c). The plasmon is given for light polarised along b, where the crystal conducts best. That polarisation's ε₁ first rises through zero at 1.48 eV, but with an ε₂ of 26 that is too damped to count as a plasmon. The lowest zero that is sharp, or has little loss, is the plasmon at 14.41 eV.", "For light polarised along b, the ε₂ of the transitions between bands is already over 1 at 0.3 eV, the lowest energy that is looked at, so no onset is given. A clear window, in which it stays under 1 just above the plasmon, is looked for only where the plasmon lies under 5 eV.", "At 633 nm, by axis, ε is −4.9 + 22i along a, −0.85 + 25i along b and 4.0 + 17i along c. Depending on the polarisation, it reflects 60% along a, 58% along b and 48% along c, a contrast of 12 points.", "The absorption of a small sphere of it in water has no strong, clear peak between 0.5 and 5 eV, but rises to 58 μm² per μm³ by 5 eV. The sphere's plasmon needs ε₁ near −3.5 and a small ε₂.", "From 0.38 eV to 1.63 eV, ε₁ is negative for one polarisation and positive for another, and that is the widest of several such stretches. But to count as hyperbolic it has to be larger in size than ε₂ in both, and no such range is 0.05 eV wide. Within that stretch it comes nearest at 0.59 eV, where ε is −6.8 + 70i along a, −29 + 66i along b and 17 + 37i along c."]}, "run_times": {"this_property": ["r²SCAN single point with independent-particle optics (4 atoms, 648 k-points, 324-point k-mesh for the optics, 76 bands, k·p interpolation between the k-points): 2.0 min on 4 vCPUs (Intel Xeon)."]}}